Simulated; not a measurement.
{"material": "amorphous La₀.₈Sc₀.₂O₁.₀₉N₀.₂₇ on GaN", "family": "amorphous insulators on GaN and silicon carbide", "design": {"channel": "GaN", "host": "La", "guest": "Sc", "share": 0.2, "nitrogen": 0.2}, "what": "one cell of amorphous La₀.₈Sc₀.₂O₁.₀₉N₀.₂₇", "formula": "La32Sc8N10O45", "method": "Quenched from the melt with the learned potential PET-MAD, which also gave the vibrations, and relaxed with its cell in r²SCAN (our DFT code). The gap with vibrations is from one snapshot, so its difference from the gap at rest is noisy. A gap is at Γ. It passes over one filled level for every 20 anions, and up to as many empty ones that are spread over fewer than ten atoms. The optical permittivity is from r²SCAN in VASP.", "check_against_measurements": {"summary": "Barriers for holes were compared with 18 photoemission values from three groups, mostly of simple oxides on GaN. A change of insulator within one group's values was 0.63 eV off, against 1.03 eV for predicting no change, but among the metal oxides alone it was hardly better than predicting no change. Barriers for electrons failed the same check (1.6 eV off, no better than no change), and oxynitrides, the interface's own dipole and the other properties are unchecked.", "properties": {"barrier for holes": {"bar": "missed, with an error in a change of 0.63 eV, where 0.5 was allowed and predicting no change gives 1.03", "least_change_taken_as_resolved": "0.65 eV"}}, "failed": {"barrier for electrons": "an error in a change of 1.63 eV, against a bar of 0.50 and 1.60 for predicting no change"}}, "known_limit": "Against 12 measured cases on GaN and SiC, ten of this method's conduction edges were within about 0.8 eV, as often high as low. MgO's was about 3 eV too low, and that of an oxide of Al and Ti 1.5 eV too high. So a change in the barrier for electrons between insulators was no better than predicting none.", "caveats": ["By our own rule, a cell is partly crystallised if its cations' strongest Bragg peak is over half a perfect crystal's. Glassy ones have 0.15 to 0.4 of it, and some lie between.", "The hybrid's gaps of these glasses can miss those of real films by about 2 eV either way. Silica's is 9.9 eV against a measured 8.9 (Afanas'ev and Stesmans, 2000), and MgO's barriers on GaN are 2.3 eV for holes and 0.1 for electrons, against a measured 1.2 and 2.8 (Supardan and colleagues, 2019)."], "quench_ps": 13.8, "partly_crystallised": false, "density_g_cm3": 5.747, "optical_permittivity_zz": 4.745, "gap_ev": {"r2scan": 2.618, "hse06": 3.39, "dielectric_dependent_pbe0": 3.831, "dielectric_dependent_pbe0_with_vibrations": 3.791}, "cations": {"La": {"anions_around": 6.375, "median_bond_angstrom": 2.498}, "Sc": {"anions_around": 5.25, "median_bond_angstrom": 2.15}}, "largest_force_left_ev_angstrom": 0.055, "structure_from_learned_potential": {"lattice_angstrom": [[11.857, 0.0, 0.0], [0.0, 11.857, 0.0], [0.0, 0.0, 11.857]], "sites_fractional": [["Sc", 0.4463, 0.239, 0.8326], ["La", 0.1215, 0.5988, 0.3961], ["O", 0.3828, 0.4835, 0.5017], ["N", 0.5403, 0.6005, 0.657], ["La", 0.3464, 0.1549, 0.2785], ["O", 0.8889, 0.2227, 0.0457], ["O", 0.206, 0.5604, 0.6443], ["O", 0.0166, 0.6483, 0.2524], ["O", 0.6121, 0.3387, 0.5372], ["Sc", 0.378, 0.9577, 0.7975], ["O", 0.387, 0.8024, 0.7094], ["N", 0.3326, 0.0027, 0.4121], ["O", 0.8156, 0.6505, 0.6248], ["La", 0.2287, 0.4888, 0.8368], ["La", 0.7046, 0.232, 0.6875], ["La", 0.9886, 0.8459, 0.2145], ["O", 0.8279, 0.0969, 0.3051], ["La", 0.391, 0.8556, 0.3161], ["O", 0.7621, 0.0257, 0.6669], ["O", 0.1896, 0.1843, 0.166], ["La", 0.158, 0.144, 0.7646], ["La", 0.8614, 0.837, 0.6798], ["La", 0.7072, 0.8201, 0.9994], ["Sc", 0.5336, 0.7436, 0.7729], ["O", 0.7619, 0.4399, 0.9894], ["Sc", 0.6387, 0.9896, 0.804], ["O", 0.5595, 0.8592, 0.1459], ["O", 0.0359, 0.9574, 0.3799], ["N", 0.5201, 0.8868, 0.8904], ["O", 0.3328, 0.3471, 0.9201], ["La", 0.9816, 0.1833, 0.2054], ["La", 0.5038, 0.0465, 0.0407], ["O", 0.0549, 0.1394, 0.5858], ["La", 0.1004, 0.7907, 0.8603], ["O", 0.5619, 0.5183, 0.1548], ["O", 0.5958, 0.6576, 0.9165], ["La", 0.3499, 0.668, 0.5815], ["La", 0.9058, 0.0562, 0.9238], ["O", 0.343, 0.9637, 0.1508], ["O", 0.2941, 0.2409, 0.4386], ["O", 0.0471, 0.7817, 0.6555], ["O", 0.8344, 0.2417, 0.5191], ["La", 0.1549, 0.5898, 0.1015], ["Sc", 0.6395, 0.95, 0.5546], ["N", 0.7038, 0.0401, 0.9613], ["O", 0.0749, 0.9827, 0.8433], ["La", 0.4914, 0.4724, 0.9788], ["La", 0.6857, 0.9413, 0.2786], ["La", 0.6994, 0.2524, 0.065], ["O", 0.334, 0.1005, 0.9015], ["O", 0.056, 0.5916, 0.8587], ["La", 0.7106, 0.5198, 0.7963], ["O", 0.6472, 0.8345, 0.6878], ["La", 0.4162, 0.1321, 0.5589], ["La", 0.2168, 0.3691, 0.5503], ["O", 0.5961, 0.1075, 0.2083], ["La", 0.1877, 0.0072, 0.0325], ["O", 0.3641, 0.3008, 0.678], ["La", 0.6593, 0.6864, 0.5111], ["La", 0.6585, 0.2342, 0.3577], ["O", 0.9061, 0.2029, 0.7831], ["N", 0.5245, 0.0978, 0.7376], ["La", 0.9998, 0.5673, 0.6701], ["O", 0.2841, 0.0259, 0.664], ["La", 0.8975, 0.0567, 0.4843], ["Sc", 0.499, 0.4235, 0.6313], ["La", 0.441, 0.4797, 0.3124], ["La", 0.4062, 0.7753, 0.0198], ["La", 0.1764, 0.9362, 0.5158], ["O", 0.0979, 0.3505, 0.733], ["N", 0.8459, 0.4155, 0.6927], ["N", 0.5754, 0.3721, 0.7864], ["O", 0.776, 0.8866, 0.4766], ["La", 0.7482, 0.5343, 0.1826], ["O", 0.5214, 0.2443, 0.9948], ["N", 0.1118, 0.4169, 0.0236], ["La", 0.8196, 0.4374, 0.4849], ["N", 0.0202, 0.4473, 0.4968], ["N", 0.3297, 0.5962, 0.9795], ["O", 0.7758, 0.3546, 0.242], ["O", 0.2523, 0.5319, 0.2709], ["La", 0.9576, 0.3612, 0.9135], ["O", 0.6012, 0.0857, 0.4697], ["O", 0.4831, 0.304, 0.2915], ["O", 0.2781, 0.8708, 0.9107], ["O", 0.1007, 0.1905, 0.9444], ["Sc", 0.9641, 0.2848, 0.6419], ["O", 0.1124, 0.7982, 0.066], ["O", 0.2505, 0.7607, 0.4298], ["Sc", 0.211, 0.2833, 0.0253], ["O", 0.6931, 0.5571, 0.3713], ["O", 0.8002, 0.8145, 0.1735], ["O", 0.5532, 0.8389, 0.4341], ["O", 0.9992, 0.0201, 0.111], ["O", 0.8662, 0.8414, 0.8739]]}, "structure_after_r2scan": {"lattice_angstrom": [[11.656, -0.422, 0.311], [-0.422, 11.882, 0.029], [0.311, 0.029, 11.841]], "sites_fractional": [["Sc", 0.4447, 0.2386, 0.8492], ["La", 0.1325, 0.5993, 0.3813], ["O", 0.407, 0.4962, 0.4964], ["N", 0.541, 0.6041, 0.6615], ["La", 0.3574, 0.1607, 0.2644], ["O", 0.8456, 0.2338, 0.0437], ["O", 0.2182, 0.5645, 0.6259], ["O", 0.9919, 0.6303, 0.2564], ["O", 0.6138, 0.3413, 0.5346], ["Sc", 0.3698, 0.9654, 0.7955], ["O", 0.3863, 0.8112, 0.6952], ["N", 0.3331, 0.0247, 0.4124], ["O", 0.8257, 0.6542, 0.613], ["La", 0.245, 0.4918, 0.8117], ["La", 0.7004, 0.2314, 0.6867], ["La", 0.9895, 0.842, 0.2247], ["O", 0.8243, 0.092, 0.3102], ["La", 0.4028, 0.8804, 0.3133], ["O", 0.7642, 0.0238, 0.6688], ["O", 0.1908, 0.186, 0.1633], ["La", 0.1471, 0.1459, 0.7614], ["La", 0.8684, 0.8425, 0.6908], ["La", 0.6974, 0.79, 0.0023], ["Sc", 0.5156, 0.7403, 0.7767], ["O", 0.7882, 0.4729, 0.9864], ["Sc", 0.6327, 0.9783, 0.8041], ["O", 0.5503, 0.8387, 0.1479], ["O", 0.0295, 0.9322, 0.4012], ["N", 0.4961, 0.8801, 0.8929], ["O", 0.3276, 0.3543, 0.9256], ["La", 0.9626, 0.2218, 0.187], ["La", 0.5307, 0.0358, 0.0509], ["O", 0.0658, 0.1618, 0.5769], ["La", 0.0772, 0.7835, 0.8712], ["O", 0.5893, 0.5057, 0.1445], ["O", 0.5856, 0.6521, 0.9083], ["La", 0.3708, 0.6816, 0.5574], ["La", 0.8943, 0.0692, 0.933], ["O", 0.3385, 0.9716, 0.1427], ["O", 0.347, 0.2832, 0.4105], ["O", 0.0548, 0.7788, 0.6634], ["O", 0.8395, 0.244, 0.5185], ["La", 0.1476, 0.5749, 0.0964], ["Sc", 0.6351, 0.9418, 0.5603], ["N", 0.7072, 0.9863, 0.9584], ["O", 0.031, 0.9725, 0.8227], ["La", 0.4783, 0.494, 0.981], ["La", 0.6976, 0.9193, 0.2799], ["La", 0.6732, 0.3244, 0.0804], ["O", 0.3084, 0.1097, 0.8915], ["O", 0.0701, 0.5727, 0.8608], ["La", 0.7217, 0.5379, 0.7899], ["O", 0.6473, 0.8312, 0.6969], ["La", 0.4173, 0.1448, 0.5583], ["La", 0.2266, 0.3744, 0.535], ["O", 0.5698, 0.0551, 0.2498], ["La", 0.1786, 0.0165, 0.036], ["O", 0.3561, 0.3102, 0.674], ["La", 0.6707, 0.6853, 0.5117], ["La", 0.6718, 0.2125, 0.3601], ["O", 0.8999, 0.2102, 0.7823], ["N", 0.5231, 0.0982, 0.7548], ["La", 0.0107, 0.5742, 0.6631], ["O", 0.2785, 0.0316, 0.6642], ["La", 0.9048, 0.0614, 0.485], ["Sc", 0.5035, 0.4267, 0.6348], ["La", 0.4703, 0.4566, 0.3159], ["La", 0.369, 0.7878, 0.0262], ["La", 0.1773, 0.9244, 0.5247], ["O", 0.1039, 0.3562, 0.732], ["N", 0.8515, 0.422, 0.6927], ["N", 0.5724, 0.379, 0.7934], ["O", 0.7707, 0.8876, 0.4716], ["La", 0.794, 0.5622, 0.1938], ["O", 0.5172, 0.2276, 0.0037], ["N", 0.0741, 0.3946, 0.0675], ["La", 0.8283, 0.4362, 0.4726], ["N", 0.0334, 0.4512, 0.4941], ["N", 0.3186, 0.6021, 0.9682], ["O", 0.8098, 0.3561, 0.2623], ["O", 0.2686, 0.5359, 0.2602], ["La", 0.95, 0.3741, 0.9086], ["O", 0.6062, 0.0908, 0.5051], ["O", 0.5371, 0.2927, 0.2493], ["O", 0.2522, 0.8801, 0.9038], ["O", 0.0833, 0.1886, 0.9497], ["Sc", 0.967, 0.296, 0.6398], ["O", 0.1156, 0.7874, 0.0807], ["O", 0.2532, 0.7692, 0.4224], ["Sc", 0.1959, 0.2879, 0.0289], ["O", 0.6984, 0.5569, 0.3691], ["O", 0.7992, 0.7732, 0.1798], ["O", 0.5454, 0.8296, 0.4448], ["O", 0.9821, 0.0118, 0.1125], ["O", 0.8573, 0.7594, 0.8617]]}, "run_times": ["r²SCAN and HSE06 on the channel's crystal in our DFT code (4 atoms): 11 s on 16 vCPUs (Intel Xeon).", "melt, quench and vibrations of the glass with PET-MAD, 6 runs (95 atoms): 1,102 to 1,860 s each on 4 vCPUs (AMD EPYC, Intel Xeon).", "r²SCAN relaxation of the glass in our DFT code, 6 runs (95 atoms): 189 to 682 s each on 16 vCPUs (AMD EPYC, Intel Xeon).", "levels of the glass in our DFT code, once with HSE06 and twice with dielectric-dependent PBE0, 6 runs (95 atoms): 305 to 1,745 s each on 16 vCPUs (AMD EPYC, Intel Xeon).", "melt and quench of the insulator on the channel with PET-MAD, 10 runs (273 atoms): 618 to 2,883 s each on 16 vCPUs (AMD EPYC, Intel Xeon).", "r²SCAN relaxation of the stack in our DFT code, 10 runs (363 atoms): 560 to 1,389 s each on 16 vCPUs (AMD EPYC, Intel Xeon)."]}